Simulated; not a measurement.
{"formula": "LaAg(CO3)2", "space_group": "C2/c", "property": "Seebeck coefficient against doping and temperature", "of": {"carriers": "electrons"}, "method": {"name": "Boltzmann equation at a constant relaxation time, on HSE06's bands with spin–orbit coupling, as our own script fitted them to its levels and r²SCAN's", "program": "The DFT code and BoltzTraP2 26.3.1", "known_error": "In our only tests with gaps over 1 eV in r²SCAN, on three oxides and TiCoSb, whose gaps reach 2.2 eV, it fell short of all 14 measured coefficients, typically by a third."}, "notes": ["BoltzTraP2 interpolated the bands from 106 k-points that symmetry leaves distinct, and misses further points near the edges by about 3 meV.", "Each mass is that of one parabolic band with as many electrons and the same conductivity or Seebeck coefficient.", "The values without an axis are for grains of all orientations side by side. In so low a symmetry the axes are the conductivity's principal ones, which are found anew at each doping and temperature.", "While one sign of carrier conducts, the coefficient depends on how the relaxation time changes with energy, and not on its length. The second set of values has scattering in proportion to the density of states, which in doped crystals missed measurements by more, nearly always falling short, and sometimes had the wrong sign.", "The highest power factor is sought among the dopings of 10¹⁷ to 10²¹ per cm³ that give the coefficient the carriers' own sign, and leave the Fermi level within 0.5 eV of the gap.", "Doping only moves the Fermi level in the static crystal's bands, which is crude at 10²¹ per cm³. Phonon drag and polarons are left out, and whether the crystal can be so doped or so heated isn't calculated.", "The remaining notes are on the crystal's structure and ground state.", "r²SCAN puts Cu's and Ag's filled d levels too high, so such a compound's gap is typically 0.8 to 1.5 eV too narrow, and can close."], "values": {"net_doping_per_cm3": [1e+18, 1e+19, 1e+20, 1e+21], "seebeck_coefficient_microvolt_per_K": {"300 K": [-470, -275, -108, -23], "600 K": [-561, -364, -178, -52], "900 K": [-614, -416, -224, -78]}, "seebeck_coefficient_with_scattering_by_density_of_states_microvolt_per_K": {"300 K": [-416, -226, -74, 9], "600 K": [-510, -314, -134, 4], "900 K": [-559, -361, -171, -9]}, "seebeck_coefficient_by_axis_microvolt_per_K": {"best conducting": {"300 K": [-471, -276, -110, -23], "600 K": [-562, -365, -178, -51], "900 K": [-613, -415, -223, -76]}, "second": {"300 K": [-467, -273, -108, -17], "600 K": [-561, -364, -178, -39], "900 K": [-611, -413, -221, -59]}, "third": {"300 K": [-471, -276, -106, -30], "600 K": [-560, -363, -177, -70], "900 K": [-617, -420, -229, -102]}}, "conductivity_over_relaxation_time_1e18_per_ohm_m_s": {"300 K": [0.034, 0.34, 3.3, 24], "600 K": [0.033, 0.33, 3.2, 24], "900 K": [0.031, 0.31, 3.0, 23]}, "conductivity_over_relaxation_time_by_axis_1e18_per_ohm_m_s": {"best conducting": {"300 K": [0.045, 0.45, 4.4, 32], "600 K": [0.044, 0.44, 4.3, 31], "900 K": [0.041, 0.41, 4.0, 30]}, "second": {"300 K": [0.032, 0.31, 3.0, 22], "600 K": [0.03, 0.3, 2.9, 21], "900 K": [0.028, 0.28, 2.8, 19]}, "third": {"300 K": [0.026, 0.26, 2.5, 18], "600 K": [0.025, 0.25, 2.4, 19], "900 K": [0.023, 0.23, 2.3, 19]}}, "fermi_level_above_the_conduction_band_bottom_eV": {"300 K": [-0.07, -0.01, 0.09, 0.38], "600 K": [-0.21, -0.08, 0.06, 0.37], "900 K": [-0.36, -0.18, 0.02, 0.35]}, "conductivity_mass_in_electron_masses": {"300 K": [0.82, 0.83, 0.86, 1.2], "600 K": [0.86, 0.86, 0.88, 1.2], "900 K": [0.91, 0.91, 0.93, 1.2]}, "seebeck_mass_in_electron_masses": {"300 K": [0.83, 0.83, 0.85, 0.76], "600 K": [0.84, 0.85, 0.85, 0.89], "900 K": [0.84, 0.85, 0.85, 0.91]}, "highest_power_factor_over_relaxation_time_1e10_W_per_m_K2_s": {"300 K": 3.9, "600 K": 11, "900 K": 17}, "doping_at_that_power_factor_per_cm3": {"300 K": 7e+19, "600 K": 2e+20, "900 K": 3e+20}, "seebeck_coefficient_at_that_power_factor_microvolt_per_K": {"300 K": -128, "600 K": -142, "900 K": -154}, "gap_of_these_bands_eV": 4.93}, "structure": {"cell": {"a": 10.209, "b": 8.422, "c": 7.611, "beta": 122.92}, "sites": [["Ag", "4e", 0, 0.0685, 0.25], ["La", "4e", 0, 0.5995, 0.25], ["C", "8f", 0.2433, 0.3719, 0.2931], ["O", "8f", 0.1013, 0.3781, 0.1309], ["O", "8f", 0.151, 0.1992, 0.7146], ["O", "8f", 0.2312, 0.0546, 0.5424]], "relaxed_in": "r²SCAN", "starting_structure": "a calculated one from the Alexandria database"}, "ground_state": {"method": "r²SCAN", "program": "dft", "energy_above_hull_meV_per_atom": 34, "magnetic_order": "none"}, "notes_on_the_results": {"notes": ["The bands are r²SCAN's, corrected by a fit to HSE06's own levels at 50 k-points. Near the edges the fit misses a point that is left out of it by about 12 meV, on average.", "The bands have a gap of 4.93 eV, against a gap of 3.64 eV in r²SCAN with spin–orbit coupling. HSE06 places f bands only roughly, so these results would be unreliable if the narrow f bands of La lay near a band edge, which this calculation doesn't tell.", "Within 0.3 eV of their bottom, the conduction bands have minima at Γ (one valley)."]}, "run_times": {"this_property": ["r²SCAN+SOC single point with band energies, 6 runs (20 atoms, 36 k-points): from 14 s (bands at 5 k-points) to 41 s (bands at 76 k-points) on 16 vCPUs, summing to 2.3 min.", "Gaussian-process model of a hybrid's correction to the bands, 4 runs: 1 to 3 s each on 4 vCPUs (AMD EPYC), summing to 7 s.", "HSE06+SOC single point with band energies, 4 runs (20 atoms, 18 k-points, light settings): from 1.9 min (bands at 9 k-points) to 2.1 min (bands at 12 k-points) on 16 vCPUs (AMD EPYC), summing to 8.2 min.", "BoltzTraP2, band interpolation and Boltzmann transport (20 atoms, 8 bands, 106 irreducible k-points): 5 s on 4 vCPUs (AMD EPYC).", "BoltzTraP2, band interpolation and search for valleys (20 atoms, 8 bands, 106 irreducible k-points): 2 s on 4 vCPUs (AMD EPYC).", "Together these used 2.8 vCPU-hours."]}}